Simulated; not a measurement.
{"formula": "AlCrTaO6", "space_group": "P4_2nm", "property": "magnetic ground state among collinear orders", "method": {"name": "r²SCAN", "program": "dft", "known_error": "On insulators without a U in our tests, it told rightly whether a magnet has a net moment or is an antiferromagnet in 124 of 135, missed measured ordered moments by 0.4 μB on average, and gave an order to 9 of 22 that really have none. Its competing phases and elements may have used any of our builds. Put on one zero, their energies agreed within 0.13 meV per atom in nine of ten, but about one magnetic run in fifty ended in another state."}, "notes": ["The moments are spins alone, and a site's is that within a sphere whose radius is about 0.4 of its atom's shortest bond.", "A label such as O2 counts that element's sites, in the structure's order.", "The values with spin–orbit coupling rest on a further run, with no atom moved and the spins started along c. All the others leave it out."], "caution": "Some of these results are doubtful; see the notes after them.", "values": {"magnetic_order": "ferromagnetic", "kind_of_order_is_decided_in_this_method": true, "net_moment_μB_per_formula_unit": 2.0, "magnetisation_T": 0.26, "site_moments_μB": {"Cr": 1.73, "O2": -0.05}, "with_spin_orbit": {"sizes_of_spin_moments_μB": {"Cr": 1.73}, "net_spin_moment_μB_per_formula_unit": 2.0}, "without_it_on_the_same_k_points": {"sizes_of_spin_moments_μB": {"Cr": 1.73}, "net_spin_moment_μB_per_formula_unit": 2.0}, "list_of_orders": [{"order": "parallel spins", "energy_meV_per_magnetic_atom": 0}, {"order": "spins opposed in all of the Cr–Cr pairs at 4.52 Å and half at 5.45 Å", "energy_meV_per_magnetic_atom": 2.4}, {"order": "spins opposed in none of the Cr–Cr pairs at 4.52 Å and half at 5.45 Å", "energy_meV_per_magnetic_atom": 3.3}, {"order": "spins opposed in half of the Cr–Cr pairs at 4.52 Å and half at 5.45 Å", "energy_meV_per_magnetic_atom": 3.9}]}, "structure": {"cell": {"a": 4.516, "c": 8.828}, "sites": [["Al", "2a", 0, 0, 0], ["Cr", "2a", 0, 0, 0.331], ["Ta", "2a", 0, 0, 0.6618], ["O", "4c", 0.1904, 0.1904, 0.1652], ["O", "4c", 0.2021, 0.2021, 0.8368], ["O", "4c", 0.2028, 0.2028, 0.4968]], "relaxed_in": "r²SCAN", "starting_structure": "a calculated one from the Alexandria database"}, "ground_state": {"method": "r²SCAN", "program": "dft", "energy_above_hull_meV_per_atom": 63}, "notes_on_the_results": {"notes": ["By their coarse meshes of k-points, the list's energies can be several meV off.", "This is the lowest state found from 13 collinear starts. The list's distances and energies, per Cr, are from rougher runs with fewer k-points, on the structure relaxed from parallel spins. With the two compared states relaxed and with the full k-points, the best other state of short period lies 4.9 meV per Cr higher. An order that turns over less often, as with two layers up and two down, or unevenly, as with one spin in four, lies closer to parallel spins, at +2.2 meV per Cr with the full k-points, but isn't counted as the best other state. At least one more order whose period is longer than the shortest in its direction lies closer too, and isn't counted either. The gap depends on the magnetic order: on the k-points of the final runs in r²SCAN, an order with opposed spins at +4.9 meV per Cr has a gap about 0.3 eV wider than the given order's. The list leaves out further states, from +6.7 up.", "Without a U, the gap in r²SCAN of a compound with moments on an open d shell can be several times too narrow."]}}